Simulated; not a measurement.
{"formula": "CaAgIrF6", "space_group": "P-31c", "property": "band gap under pressure", "method": {"name": "r²SCAN, from cells of slightly less and more volume with the shape and atoms relaxed, at 0 K", "program": "dft", "known_error": "In our tests of r²SCAN on nine mostly stiff crystals without moments, the gap's dE/d ln V was on average 1.0 eV from the measured one and its dE/dP 7 meV per GPa, though a soft crystal's error per GPa can be many times that."}, "notes": ["The slopes leave out spin–orbit coupling, which can change them.", "The remaining notes are on the crystal's structure and ground state.", "r²SCAN puts Cu's and Ag's filled d levels too high, so such a compound's gap is typically 1 to 2 eV too narrow, and can close.", "With spin–orbit coupling a gap in r²SCAN is usually too narrow, so it needn't be nearer the real one than the gap without."], "caution": "Some of these results are doubtful; see the notes after them.", "values": {"gap_slope_with_pressure_meV_per_GPa": 8.5, "gap_slope_with_log_volume_eV": -0.23, "least_direct_gap_slope_with_log_volume_eV": -0.23, "hydrostatic_bulk_modulus_GPa": 27.3}, "structure": {"cell": {"a": 5.784, "c": 9.377}, "sites": [["Ag", "2b", 0, 0, 0], ["Ca", "2c", "1/3", "2/3", 0.25], ["Ir", "2d", "2/3", "1/3", 0.25], ["F", "12i", 0.0327, 0.3747, 0.636]], "relaxed_in": "r²SCAN", "starting_structure": "a calculated one from the Alexandria database"}, "ground_state": {"method": "r²SCAN", "program": "dft", "energy_above_hull_meV_per_atom": 74, "band_gap_eV": 2.41, "band_gap_with_spin_orbit_eV": 2.05, "magnetic_order": "none"}, "notes_on_the_results": {"notes": ["With 2% less and more volume (steps of 0.02 in ln V), and the shape and atoms relaxed, the pressure changes by +0.52 and −0.57 GPa, which is a bulk modulus of 27.3 GPa. Each 1% of volume changes a by −0.25% and c by 1.50%.", "The r²SCAN gap changes by +6 meV when squeezed and by −4 meV when stretched, so dE/d ln V is −0.23 eV and dE/dP is 8.5 meV per GPa.", "The gap stays direct, so the least direct gap has nearly the same slope.", "A slope of under 1 eV in the volume is within the method's error, so even its sign is unsure."]}, "run_times": {"this_property": ["r²SCAN relaxation in a fixed cell, 7 runs (18 atoms, 196 k-points): from 8 s (2 steps) to 21 s (5 steps) on 16 vCPUs (AMD EPYC), summing to 93 s.", "r²SCAN single point with band energies, 3 runs (18 atoms, 48 k-points): from 15 s (bands at 30 k-points) to 16 s (bands at 32 k-points) on 4 vCPUs (AMD EPYC), summing to 46 s.", "Together these used 28 vCPU-minutes."]}}